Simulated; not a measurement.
{"formula": "Cs2BaSrBr6", "space_group": "P2_1/c", "property": "band gap", "method": {"name": "HSE06, without phonons or spin–orbit coupling, but for the values that name the coupling", "program": "dft"}, "notes": ["The change that spin–orbit coupling makes to the gap is from HSE06 made self-consistent with it.", "Coordinates of k are in the reciprocal axes of the conventional cell."], "structure": {"cell": {"a": 8.082, "b": 8.694, "c": 14.379, "beta": 124.02}, "sites": [["Cs", "4e", 0.2776, 0.0765, 0.7505], ["Ba", "2a", 0, 0, 0], ["Sr", "2d", 0.5, 0, 0.5], ["Br", "4e", 0.1628, 0.0228, 0.2568], ["Br", "4e", 0.2404, 0.6882, 0.0471], ["Br", "4e", 0.3685, 0.2016, 0.0488]], "relaxed_in": "r²SCAN+rVV10", "starting_structure": "a calculated one from the Alexandria database"}, "values": {"band_gap_eV": 5.87, "gap_type": "direct", "valence_top_at": "Γ", "conduction_bottom_at": "Γ", "least_direct_gap_eV": 5.87, "band_gap_with_spin_orbit_eV": 5.7, "least_direct_gap_with_spin_orbit_eV": 5.7}, "ground_state": {"method": "r²SCAN+rVV10", "program": "dft", "energy_above_hull_meV_per_atom": 45, "band_gap_eV": 5.25, "magnetic_order": "none"}, "notes_on_the_results": {"notes": ["The valence bands are as high at a point near k = (0, 0.38, 0), to within 0.01 eV."], "on_the_method": {"known_error": "In our tests on ten ionic halides to which it gave 4 to 6 eV, HSE06 was 1.1 to 2.6 eV narrower than the measured band gap."}}, "run_times": {"this_property": ["HSE06 single point with band energies, 2 runs (20 atoms, bands at 6 k-points): 22 s (4 k-points) and 31 s (8 k-points) on 32 vCPUs (Intel Xeon).", "r²SCAN+SOC single point with band energies (20 atoms, 8 k-points, with a search for the band edges over many further k-points): 33 s on 16 vCPUs (Intel Xeon).", "HSE06+SOC single point with band energies (20 atoms, 4 k-points, bands at 1 k-point): 45 s on 32 vCPUs (Intel Xeon).", "r²SCAN single point (20 atoms, 12 k-points): 19 s on 4 vCPUs (Intel Xeon).", "r²SCAN single point (20 atoms, 60 k-points): 13 s on 16 vCPUs (Intel Xeon).", "r²SCAN single point with band energies, 3 runs (20 atoms, 12 k-points): from 10 s (bands at 10 k-points) to 43 s (bands at 56 k-points) on 16 vCPUs (Intel Xeon), summing to 63 s.", "Together these used 83 vCPU-minutes."]}}